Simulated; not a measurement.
{"series": "The ions of Mo(OMe)ₙ, in the gas", "what_changes": "the number of OMe ligands, n", "about": "These values are gathered from the members' own records, and the series may have further members that aren't given here. A pair of members is compared in the methods that have both. The methods disagree on it if two put it in opposite orders, each by more than any stated margin, and it's otherwise too close to tell if one is within that margin. Signs are counted likewise. A percentage is null where the mean size is within the margin. Agreement between methods doesn't show that they're right.", "quantities": [{"quantity": "the vertical ionisation energy, in eV", "methods_and_checks": ["Single points in PySCF, in a triple-zeta basis with diffuse functions (quadruple zeta for CCSD(T)), on ωB97X-D3(BJ) structures, with a shared spin–orbit shift and, unless the value is vertical, zero-point energy. A member may never have been made. The check that follows covers only the members that are marked as within it. On 24 measured vertical ionisation energies of transition metals' compounds (d⁰ and d¹⁰ halides and oxides, metallocenes and two carbonyls), ωB97M-V is off by a mean of 0.22 eV (2.3%), which passes the limit of 5% that was set beforehand, as do its trends."], "members": [{"member": "Mo(OMe)", "note": "In r²SCAN-D4, Mo(OMe)⁺ at the neutral's structure slid away from the electronic state that it started in.", "ωB97M-V": 7.23, "PBE0-D3(BJ)": 7.37, "r²SCAN-D4": 7.36, "B2GP-PLYP-D3(BJ)": 7.26, "CCSD(T)": 7.38}, {"member": "Mo(OMe)3", "ωB97M-V": 7.74, "PBE0-D3(BJ)": 7.67, "r²SCAN-D4": 7.42, "B2GP-PLYP-D3(BJ)": 7.49, "CCSD(T)": 7.61}, {"member": "Mo(OMe)4", "note": "The methods disagree on the spin of Mo(OMe)4: the triplet is lower in PBE0-D3(BJ) and r²SCAN-D4, by up to 0.09 eV. The relaxed Mo(OMe)4 is taken as the singlet in every method. ωB97M-V lies 0.37 eV outside the other functionals' range for this value, so the main value is unsure. In smaller compounds of transition metals where it did so, CCSD(T) usually lay towards the others.", "ωB97M-V": 6.77, "PBE0-D3(BJ)": 6.4, "r²SCAN-D4": 6.11, "B2GP-PLYP-D3(BJ)": 6.31}], "agreement": {"margin": 0.05, "all methods": {"on_each_member's_sign": {"agree": 3, "disagree": 0}, "on_each_pair's_order": {"agree": 3, "disagree": 0}}, "PBE0-D3(BJ) against ωB97M-V": {"on_each_member's_sign": {"agree": 3, "disagree": 0}, "on_each_pair's_order": {"agree": 3, "disagree": 0}, "mean_difference": -0.1, "mean_absolute_difference_as_percent_of_the_mean_size": 2.7, "mean_absolute_difference_in_changes_between_members_as_percent_of_their_mean_size": 52.6}, "r²SCAN-D4 against ωB97M-V": {"on_each_member's_sign": {"agree": 3, "disagree": 0}, "on_each_pair's_order": {"agree": 3, "disagree": 0}, "mean_difference": -0.283, "mean_absolute_difference_as_percent_of_the_mean_size": 5.1, "mean_absolute_difference_in_changes_between_members_as_percent_of_their_mean_size": 81.4}, "B2GP-PLYP-D3(BJ) against ωB97M-V": {"on_each_member's_sign": {"agree": 3, "disagree": 0}, "on_each_pair's_order": {"agree": 3, "disagree": 0}, "mean_difference": -0.227, "mean_absolute_difference_as_percent_of_the_mean_size": 3.4, "mean_absolute_difference_in_changes_between_members_as_percent_of_their_mean_size": 50.5}, "CCSD(T) against ωB97M-V": {"on_each_member's_sign": {"agree": 2, "disagree": 0}, "on_each_pair's_order": {"agree": 1, "disagree": 0}, "mean_difference": 0.01, "mean_absolute_difference_as_percent_of_the_mean_size": 1.9, "mean_absolute_difference_in_changes_between_members_as_percent_of_their_mean_size": 54.9}}}, {"quantity": "the adiabatic ionisation energy, in eV", "methods_and_checks": ["Single points in PySCF, in a triple-zeta basis with diffuse functions (quadruple zeta for CCSD(T)), on ωB97X-D3(BJ) structures, with a shared spin–orbit shift and, unless the value is vertical, zero-point energy. A member may never have been made. Each ion has the lowest form that any start reached. Other isomers weren't searched for, and may lie lower. The check that follows covers only the members that are marked as within it. On 23 measured adiabatic ionisation energies of transition metals' compounds (small oxides, carbonyls, Cp compounds and three monofluorides), ωB97M-V is off by a mean of 0.22 eV (2.9%), which passes the limit of 5% that was set beforehand, as do its trends."], "members": [{"member": "Mo(OMe)", "ωB97M-V": 7.11, "PBE0-D3(BJ)": 7.17, "r²SCAN-D4": 7.18, "B2GP-PLYP-D3(BJ)": 7.03, "CCSD(T)": 7.1}, {"member": "Mo(OMe)3", "note": "The methods disagree on the spin of Mo(OMe)3⁺: the triplet is lower in PBE0-D3(BJ) and r²SCAN-D4, by up to 0.05 eV. The relaxed Mo(OMe)3⁺ is taken as the singlet in every method.", "ωB97M-V": 6.42, "PBE0-D3(BJ)": 6.6, "r²SCAN-D4": 6.47, "B2GP-PLYP-D3(BJ)": 6.19, "CCSD(T)": 6.27}, {"member": "Mo(OMe)4", "note": "The methods disagree on the spin of Mo(OMe)4: the triplet is lower in PBE0-D3(BJ) and r²SCAN-D4, by up to 0.09 eV. The relaxed Mo(OMe)4 is taken as the singlet in every method.", "ωB97M-V": 6.22, "PBE0-D3(BJ)": 5.95, "r²SCAN-D4": 5.83, "B2GP-PLYP-D3(BJ)": 5.89}], "agreement": {"margin": 0.05, "all methods": {"on_each_member's_sign": {"agree": 3, "disagree": 0}, "on_each_pair's_order": {"agree": 3, "disagree": 0}}, "PBE0-D3(BJ) against ωB97M-V": {"on_each_member's_sign": {"agree": 3, "disagree": 0}, "on_each_pair's_order": {"agree": 3, "disagree": 0}, "mean_difference": -0.01, "mean_absolute_difference_as_percent_of_the_mean_size": 2.6, "mean_absolute_difference_in_changes_between_members_as_percent_of_their_mean_size": 50.6}, "r²SCAN-D4 against ωB97M-V": {"on_each_member's_sign": {"agree": 3, "disagree": 0}, "on_each_pair's_order": {"agree": 3, "disagree": 0}, "mean_difference": -0.09, "mean_absolute_difference_as_percent_of_the_mean_size": 2.6, "mean_absolute_difference_in_changes_between_members_as_percent_of_their_mean_size": 51.7}, "B2GP-PLYP-D3(BJ) against ωB97M-V": {"on_each_member's_sign": {"agree": 3, "disagree": 0}, "on_each_pair's_order": {"agree": 3, "disagree": 0}, "mean_difference": -0.213, "mean_absolute_difference_as_percent_of_the_mean_size": 3.2, "mean_absolute_difference_in_changes_between_members_as_percent_of_their_mean_size": 28.1}, "CCSD(T) against ωB97M-V": {"on_each_member's_sign": {"agree": 2, "disagree": 0}, "on_each_pair's_order": {"agree": 1, "disagree": 0}, "mean_difference": -0.08, "mean_absolute_difference_as_percent_of_the_mean_size": 1.2, "mean_absolute_difference_in_changes_between_members_as_percent_of_their_mean_size": 20.3}}}, {"quantity": "the adiabatic electron affinity, in eV", "methods_and_checks": ["Single points in PySCF, in a triple-zeta basis with diffuse functions (quadruple zeta for CCSD(T)), on ωB97X-D3(BJ) structures, with a shared spin–orbit shift and, unless the value is vertical, zero-point energy. A member may never have been made. Each ion has the lowest form that any start reached. Other isomers weren't searched for, and may lie lower. The check that follows covers only the members that are marked as within it. On 36 measured adiabatic electron affinities of transition metals' compounds (mostly oxides and carbonyls, with only two halides), ωB97M-V is off by a mean of 0.20 eV (9.8%), which passes the limit of 12% that was set beforehand, as do its trends."], "members": [{"member": "Mo(OMe)", "ωB97M-V": 0.74, "PBE0-D3(BJ)": 0.5, "r²SCAN-D4": 0.48, "B2GP-PLYP-D3(BJ)": 0.62, "CCSD(T)": 0.8}, {"member": "Mo(OMe)3", "ωB97M-V": 0.43, "PBE0-D3(BJ)": 0.28, "r²SCAN-D4": 0.33, "B2GP-PLYP-D3(BJ)": 0.39, "CCSD(T)": 0.48}, {"member": "Mo(OMe)4", "note": "The methods disagree on the spin of Mo(OMe)4: the triplet is lower in PBE0-D3(BJ) and r²SCAN-D4, by up to 0.09 eV. The relaxed Mo(OMe)4 is taken as the singlet in every method. The doublet of Mo(OMe)4⁻ lies too close to its quartet to be sure of its spin.", "ωB97M-V": 0.88, "PBE0-D3(BJ)": 0.9, "r²SCAN-D4": 0.78, "B2GP-PLYP-D3(BJ)": 0.67}], "agreement": {"margin": 0.05, "all methods": {"on_each_member's_sign": {"agree": 3, "disagree": 0}, "on_each_pair's_order": {"agree": 2, "disagree": 0, "too_close_to_tell": 1}}, "PBE0-D3(BJ) against ωB97M-V": {"on_each_member's_sign": {"agree": 3, "disagree": 0}, "on_each_pair's_order": {"agree": 3, "disagree": 0}, "mean_difference": -0.123, "mean_absolute_difference_as_percent_of_the_mean_size": 20.0, "mean_absolute_difference_in_changes_between_members_as_percent_of_their_mean_size": 57.8}, "r²SCAN-D4 against ωB97M-V": {"on_each_member's_sign": {"agree": 3, "disagree": 0}, "on_each_pair's_order": {"agree": 3, "disagree": 0}, "mean_difference": -0.153, "mean_absolute_difference_as_percent_of_the_mean_size": 22.4, "mean_absolute_difference_in_changes_between_members_as_percent_of_their_mean_size": 35.6}, "B2GP-PLYP-D3(BJ) against ωB97M-V": {"on_each_member's_sign": {"agree": 3, "disagree": 0}, "on_each_pair's_order": {"agree": 2, "disagree": 0, "too_close_to_tell": 1}, "mean_difference": -0.123, "mean_absolute_difference_as_percent_of_the_mean_size": 18.0, "mean_absolute_difference_in_changes_between_members_as_percent_of_their_mean_size": 37.8}, "CCSD(T) against ωB97M-V": {"on_each_member's_sign": {"agree": 2, "disagree": 0}, "on_each_pair's_order": {"agree": 1, "disagree": 0}, "mean_difference": 0.055, "mean_absolute_difference_as_percent_of_the_mean_size": 9.4, "mean_absolute_difference_in_changes_between_members_as_percent_of_their_mean_size": 3.2}}}, {"quantity": "the peak of the total cross section for ionisation by electrons, in Å²", "methods_and_checks": ["The binary-encounter-Bethe (BEB) model, on PySCF's Hartree–Fock orbitals with its threshold moved to DFT's ionisation energy, or on G₀W₀'s levels from ωB97X-D3(BJ). Both have core potentials beyond Ne. On 1 measured peak cross section of a transition metal's compound, BEB on Hartree–Fock's levels is off by 0.30 Å² (2.0%), but that is too few to judge."], "members": [{"member": "Mo(OMe)", "BEB on Hartree–Fock's levels": 10.1, "BEB on G₀W₀'s levels": 12.0}, {"member": "Mo(OMe)3", "BEB on Hartree–Fock's levels": 17.6, "BEB on G₀W₀'s levels": 20.7}, {"member": "Mo(OMe)4", "note": "The methods disagree on the spin of Mo(OMe)4: the triplet is lower in PBE0-D3(BJ) and r²SCAN-D4, by up to 0.09 eV. The relaxed Mo(OMe)4 is taken as the singlet in every method.", "BEB on Hartree–Fock's levels": 21.8, "BEB on G₀W₀'s levels": 25.9}], "agreement": {"BEB on G₀W₀'s levels against BEB on Hartree–Fock's levels": {"on_each_member's_sign": {"agree": 3, "disagree": 0}, "on_each_pair's_order": {"agree": 3, "disagree": 0}, "mean_difference": 3.03, "mean_absolute_difference_as_percent_of_the_mean_size": 18.4, "mean_absolute_difference_in_changes_between_members_as_percent_of_their_mean_size": 18.8}}}, {"quantity": "the mean static electronic polarisability, in Å³", "methods_and_checks": ["ωB97M-V without its VV10 term, in PySCF, with all electrons in x2c-TZVPPall and diffuse functions. The polarisability is the electronic part alone, from the dipole in small static fields. The check that follows covers only the members that are marked as within it. On 16 measured polarisabilities (of hydrides, halides, three metallocenes and OsO4), ωB97M-V is off by a mean of 0.31 Å³ (3.6%), which passes the limit of 6% that was set beforehand, as do its trends."], "members": [{"member": "Mo(OMe)", "ωB97M-V": 12.4}, {"member": "Mo(OMe)3", "ωB97M-V": 14.2}, {"member": "Mo(OMe)4", "note": "The methods disagree on the spin of Mo(OMe)4: the triplet is lower in PBE0-D3(BJ) and r²SCAN-D4, by up to 0.09 eV. The relaxed Mo(OMe)4 is taken as the singlet in every method.", "ωB97M-V": 18.0}]}]}